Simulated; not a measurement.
{"guest": "Hf", "face": "NbSi₂(10-12)", "about": "Hf in place of Nb, from the face inwards. That bears on whether it gathers at the face of a growing film of NbSi2, or is buried in it. The face was cut from the crystal with a = 4.81, c = 6.61 Å, with Si outermost.", "method": "Plane-wave PAW DFT in VASP 6.6.1, with its usual datasets at 450 eV. rev-vdW-DF2 made the structures, from the proposals of the learned potential PET-MAD. RPBE, BEEF-vdW and r²SCAN+rVV10 are single points on those, with all lengths scaled to each one's own lattice. The face is an ideal one, in a small cell with no other defect, and energies are electronic unless they say otherwise. The slab is Nb24Si52, 10.2 Å thick with its lowest 24 atoms held, in a cell of 1.02 nm² by 23.9 Å. Its k-mesh is 2×2 shifted for structures and 4×3 shifted for energies, which are extrapolated from a Gaussian smearing of 0.2 eV, and have a dipole correction. The slab's runs have no spin, and each state was tested for a magnet from one start in rev-vdW-DF2. As the clean slab relaxed, an atom moved by 0.39 Å from the ideal cut. Against rev-vdW-DF2's, lengths are +0.5% in RPBE, +0.0% in BEEF-vdW, -0.4% in r²SCAN+rVV10. The guest is counted from solid Hf, and the atom that it replaces from solid Nb, which needn't be in equilibrium with this compound.", "search": "One Nb atom was replaced in each of 4 of its planes. At each site, PET-MAD relaxed 32 starts up to 1.5 Å off the site, and DFT the lowest one or two that stayed within 2.4 Å of it and left the other atoms on theirs. Any structure in which whole planes of the film had slid was set aside, even if lower, since these values are for the unfaulted film. The guest may be lower between the atoms, on top of the face, or where a neighbour has filled the site, none of which is sought here, and nor is any barrier.", "known_errors": ["Our check against measurements, mostly quoted ones, had only lone atoms in pure metals, with no halogen and only two on a lattice site. It added the interstitials' zero-point energies. For the deepest H's energy against the enthalpy of solution in the bulk, in 14 cases (H), rev-vdW-DF2 was off by a mean 0.11 eV (24% of their mean size), and by 21% in the changes between them, which met our mark. The first figure is 42% in RPBE, 52% in BEEF-vdW and 23% in r²SCAN+rVV10. For the face's state against the deepest, beside the enthalpy of segregation, in 15 cases (C, S, Si and H), rev-vdW-DF2 was off by a mean 0.29 eV (23% of their mean size), and by 56% in the changes between them, which missed our mark. The first figure is 25% in RPBE, 25% in BEEF-vdW and 30% in r²SCAN+rVV10. Those on a lattice site were off by 0.70 eV (50%) and 0.75 eV (79%), against measurements that we had marked beforehand as weak.", "In random samples, the differences between a case's states and tops moved by a mean 0.01 eV (1% of their mean size) and at most 0.10 eV, in 174 cases, with two more k-points each way in rev-vdW-DF2. Lone atoms' formation energies then moved by a mean 0.01 eV (1% of their mean size) and at most 0.14 eV, in 171 cases. The Bader charges' grid wasn't tested.", "Our DFT code, a second code with its own datasets, differed on the energies between states and tops by a mean 0.02 eV (1% of their mean size) and at most 0.14 eV, in 122 cases, and in r²SCAN+rVV10 by a mean 0.02 eV (1% of their mean size) and at most 0.15 eV, in 122 cases. It didn't repeat the formation energies.", "On lattice sites, a larger slab moved those differences in rev-vdW-DF2 by a mean 0.11 eV (13% of their mean size) and at most 0.53 eV, in 18 cases, and the formation energies by a mean 0.09 eV (5% of their mean size) and at most 0.59 eV, in 20 cases.", "Between the atoms, a larger slab moved those differences in rev-vdW-DF2 by a mean 0.08 eV (4% of their mean size) and at most 0.37 eV, in 9 cases, and the formation energies by a mean 0.05 eV (4% of their mean size) and at most 0.20 eV, in 9 cases.", "With three times the starts, on the same potential, 1 of 119 states and 1 of 15 tops were new or over 0.05 eV lower."], "sites": [{"site_under_the_outermost_atoms_Å": 0.7, "the_guest_lies": "in the site", "formation_energy_eV": {"rev-vdW-DF2": 0.04, "RPBE": 0.12, "BEEF-vdW": 0.11, "r²SCAN+rVV10": 0.11, "range": "0.08 eV, of values near zero", "signs": "agree"}, "energy_over_that_at_4.1_Å_eV": {"rev-vdW-DF2": -0.19, "RPBE": -0.21, "BEEF-vdW": -0.2, "r²SCAN+rVV10": -0.2, "range": "0.02 eV, 10% of their mean size", "signs": "agree"}, "in_rev-vdW-DF2": {"move_off_the_site_Å": 0.17, "height_over_the_clean_face's_outermost_atoms_Å": -0.58, "nearest_neighbours_Å": {"Si": [2.64, 2.66, 2.68, 2.69, 2.75, 2.81, 2.81, 2.83], "Nb": [3.24, 3.36]}, "bader_charge_e": 1.25, "largest_move_of_a_film_atom_Å": 0.15, "it_and_its_neighbours_Å": "Hf 0.00 0.00 -0.58; Si 0.23 2.55 0.04; Si 1.22 -1.93 -1.93; Si 2.43 -0.95 0.03; Si -1.20 -0.75 -2.86; Si -2.51 -0.97 0.03; Si -2.42 1.17 -1.38; Si 2.41 1.19 -1.38; Si -0.05 2.18 -2.38; Nb -1.20 -2.94 -1.18; Nb 1.22 0.31 -3.69"}}, {"site_under_the_outermost_atoms_Å": 1.2, "the_guest_lies": "in the site", "formation_energy_eV": {"rev-vdW-DF2": -0.08, "RPBE": 0.0, "BEEF-vdW": 0.0, "r²SCAN+rVV10": -0.01, "range": "0.08 eV, of values near zero", "signs": "too near zero to tell"}, "energy_over_that_at_4.1_Å_eV": {"rev-vdW-DF2": -0.31, "RPBE": -0.33, "BEEF-vdW": -0.32, "r²SCAN+rVV10": -0.32, "range": "0.02 eV, 6% of their mean size", "signs": "agree"}, "in_rev-vdW-DF2": {"move_off_the_site_Å": 0.17, "height_over_the_clean_face's_outermost_atoms_Å": -1.01, "nearest_neighbours_Å": {"Si": [2.67, 2.67, 2.73, 2.73, 2.74, 2.76, 2.85, 2.92], "Nb": [3.22, 3.28, 3.36]}, "bader_charge_e": 1.25, "largest_move_of_a_film_atom_Å": 0.17, "it_and_its_neighbours_Å": "Hf 0.00 0.00 -1.01; Si -1.26 -1.94 -2.34; Si 1.20 -0.84 -3.25; Si -2.44 -1.03 -0.35; Si 2.38 1.00 -1.89; Si -1.29 2.17 0.06; Si -2.43 1.01 -1.86; Si 2.54 -1.11 -0.36; Si -0.05 2.24 -2.88; Nb 1.17 2.99 -0.74; Nb 1.14 -3.03 -1.57; Nb -1.23 0.26 -4.13"}}, {"site_under_the_outermost_atoms_Å": 3.3, "the_guest_lies": "in the site", "formation_energy_eV": {"rev-vdW-DF2": 0.13, "RPBE": 0.24, "BEEF-vdW": 0.22, "r²SCAN+rVV10": 0.21, "range": "0.11 eV, 55% of their mean size", "signs": "agree"}, "energy_over_that_at_4.1_Å_eV": {"rev-vdW-DF2": -0.09, "RPBE": -0.09, "BEEF-vdW": -0.09, "r²SCAN+rVV10": -0.1, "range": "0.01 eV, of values near zero", "signs": "agree"}, "in_rev-vdW-DF2": {"move_off_the_site_Å": 0.05, "height_over_the_clean_face's_outermost_atoms_Å": -3.24, "nearest_neighbours_Å": {"Si": [2.66, 2.66, 2.66, 2.71, 2.76, 2.76, 2.78, 2.82, 2.86, 2.88], "Nb": [3.2, 3.23, 3.25, 3.29]}, "bader_charge_e": 1.21, "largest_move_of_a_film_atom_Å": 0.1, "it_and_its_neighbours_Å": "Hf 0.00 0.00 -3.24; Si 1.23 -1.95 -4.55; Si 0.00 2.49 -2.32; Si -1.20 -0.78 -5.48; Si 0.04 0.43 -0.56; Si -2.34 1.15 -4.13; Si 2.38 -1.12 -2.39; Si -0.05 2.17 -4.98; Si 0.01 -2.10 -1.35; Si -2.49 -1.12 -2.39; Si 2.49 1.14 -4.13; Nb -1.17 -2.94 -3.72; Nb 2.39 1.37 -1.55; Nb -2.41 1.37 -1.55; Nb 1.22 0.26 -6.28"}}, {"site_under_the_outermost_atoms_Å": 4.1, "the_guest_lies": "in the site", "formation_energy_eV": {"rev-vdW-DF2": 0.23, "RPBE": 0.33, "BEEF-vdW": 0.32, "r²SCAN+rVV10": 0.31, "range": "0.10 eV, 34% of their mean size", "signs": "agree"}, "in_rev-vdW-DF2": {"move_off_the_site_Å": 0.03, "height_over_the_clean_face's_outermost_atoms_Å": -4.12, "nearest_neighbours_Å": {"Si": [2.65, 2.66, 2.67, 2.69, 2.76, 2.77, 2.77, 2.85, 2.86, 2.87], "Nb": [3.19, 3.25, 3.27, 3.29]}, "bader_charge_e": 1.2, "largest_move_of_a_film_atom_Å": 0.05, "it_and_its_neighbours_Å": "Hf 0.00 0.00 -4.12; Si 1.19 2.01 -2.86; Si -0.07 -2.51 -4.98; Si 0.02 -0.28 -6.77; Si -1.23 0.79 -1.85; Si 2.36 1.13 -5.00; Si -2.38 -1.11 -3.24; Si 0.04 2.15 -5.87; Si -0.03 -2.20 -2.30; Si 2.48 -1.11 -3.23; Si -2.49 1.13 -5.00; Nb 1.19 -0.22 -1.17; Nb 2.39 -1.38 -5.85; Nb -2.42 -1.37 -5.85; Nb -1.21 3.03 -3.71"}}], "run_times": ["rev-vdW-DF2 single points on a crystal at several volumes in VASP, 3 runs (1 to 9 atoms): 280 to 774 s each on 16 vCPUs (AMD EPYC, Intel Xeon).", "RPBE single points on a crystal at several volumes in VASP, 3 runs (1 to 9 atoms): 25 to 153 s each on 16 vCPUs (AMD EPYC, Intel Xeon).", "BEEF-vdW single points on a crystal at several volumes in VASP, 3 runs (1 to 9 atoms): 380 to 795 s each on 16 vCPUs (AMD EPYC).", "r²SCAN+rVV10 single points on a crystal at several volumes in VASP, 3 runs (1 to 9 atoms): 96 to 637 s each on 16 vCPUs (AMD EPYC, Intel Xeon).", "a search with the learned potential PET-MAD, 5 runs (76 atoms): 61 to 105 s each on 16 vCPUs (AMD EPYC).", "rev-vdW-DF2 relaxation of a slab in VASP, with the learned potential PET-MAD choosing the steps, 9 runs (76 atoms): 468 to 2,255 s each on 16 vCPUs (AMD EPYC, Intel Xeon).", "rev-vdW-DF2 single point on a slab in VASP, with Bader's charges by critic2, 5 runs (76 atoms): 550 to 1,010 s each on 16 vCPUs (AMD EPYC, Intel Xeon).", "RPBE, BEEF-vdW and r²SCAN+rVV10 single points on a slab in VASP, 5 runs (76 atoms): 2,695 to 5,394 s each on 16 vCPUs (AMD EPYC, Intel Xeon).", "rev-vdW-DF2 test for spin in VASP, 5 runs (76 atoms): 903 to 4,717 s each on 16 vCPUs (AMD EPYC, Intel Xeon)."]}